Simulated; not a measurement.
{"formula": "Nb3Mn8Si", "space_group": "P3m1", "property": "relaxed structure and formation energy", "method": {"name": "r²SCAN", "program": "dft", "known_error": "On magnetic metals in our tests, it missed measured formation enthalpies by 0.08 eV per atom and volumes by 2% on average. Its competing phases and elements may have used any of our builds. Put on one zero, their energies agreed within 0.13 meV per atom in nine of ten, but about one magnetic run in fifty ended in another state."}, "notes": ["A learned potential took the relaxation's first steps, and DFT finished it. No distortion of lower symmetry was looked for, except any that an order of spins or orbitals brings, so the crystal may be unstable against one.", "The hull is built from a list of measured and predicted phases of these elements, in the same method. Most of those were relaxed by a learned potential and then loosely by DFT, which in a few left the potential's cell as it was.", "In our tests the cohesive energies of 22 transition metals missed by 0.4 eV per atom on average, and a compound carries its elements' errors in proportion.", "The states at the Fermi level are averaged over about 0.1 eV.", "A label such as Nb1 counts that element's sites, in the structure's order.", "The formation energy is relative to bcc Nb, antiferromagnetic δ-Mn (lower in r²SCAN than its usual form) and diamond Si.", "Our list of phases has no other structure of this formula, so none was compared.", "The relaxed crystal is itself among the listed phases, one from the Materials Project.", "r²SCAN can give a metal moments that are too large, or that the real one lacks, and can choose the wrong order."], "caution": "Some of these results are doubtful; see the notes after them.", "structure": {"cell": {"a": 4.924, "c": 7.883}, "sites": [["Nb", "1a", 0, 0, 0], ["Nb", "1a", 0, 0, 0.3704], ["Nb", "1b", "1/3", "2/3", 0.5158], ["Mn", "1c", "2/3", "1/3", 0.4266], ["Mn", "1c", "2/3", "1/3", 0.9322], ["Mn", "3d", 0.494, 0.506, 0.1792], ["Mn", "3d", 0.8375, 0.1625, 0.6861], ["Si", "1b", "1/3", "2/3", 0.8704]], "relaxed_in": "r²SCAN", "before_relaxation": {"source": "a calculated one from the Materials Project", "space_group": "P3m1", "cell": {"a": 4.764, "c": 7.819}, "sites": [["Nb", "1a", 0, 0, 0], ["Nb", "1a", 0, 0, 0.3774], ["Nb", "1b", "1/3", "2/3", 0.5245], ["Mn", "1c", "2/3", "1/3", 0.4337], ["Mn", "1c", "2/3", "1/3", 0.9408], ["Mn", "3d", 0.4931, 0.5069, 0.1907], ["Mn", "3d", 0.8377, 0.1623, 0.6966], ["Si", "1b", "1/3", "2/3", 0.8815]]}}, "values": {"formation_energy_eV_per_atom": -0.026, "energy_above_hull_meV_per_atom": 150, "cohesive_energy_eV_per_atom": 4.18, "band_gap_eV": 0.0, "states_at_fermi_level_per_eV_per_atom": 0.75, "unenhanced_sommerfeld_coefficient_mJ_per_K2_per_mol_of_atoms": 1.76, "density_g_per_cm3": 7.49, "volume_Å3_per_atom": 13.79, "magnetic_order": "antiferromagnetic", "kind_of_order_is_decided_in_this_method": true, "net_moment_μB_per_formula_unit": 0.0, "dimensions_of_bonding": 3, "is_polar": true, "nearest_neighbours_Å": {"Mn–Mn": 2.37, "Mn–Si": 2.79, "Nb–Si": 2.79, "Nb–Mn": 2.8}, "neighbours": {"Nb1": "12 Mn (9 at 2.84 and 3 at 2.89 Å), 1 Nb at 2.92 Å and 3 Si at 3.02 Å", "Nb2": "12 Mn (3 at 2.85, 3 at 2.88 and 6 at 2.89 Å) and 4 Nb (1 at 2.92 and 3 at 3.07 Å)", "Nb3": "1 Si at 2.79 Å, 12 Mn (6 at 2.80, 3 at 2.93 and 3 at 2.99 Å) and 3 Nb at 3.07 Å", "Mn1": "6 Mn (3 at 2.44 and 3 at 2.51 Å) and 6 Nb (3 at 2.88 and 3 at 2.93 Å) [icosahedron]", "Mn2": "6 Mn (3 at 2.43 and 3 at 2.44 Å), 3 Si at 2.88 Å and 3 Nb at 2.89 Å [icosahedron]", "Mn3": "6 Mn (2 at 2.37, 2 at 2.44 and 2 at 2.55 Å), 1 Si at 2.79 Å and 5 Nb (2 at 2.84, 2 at 2.89 and 1 at 2.99 Å) [icosahedron]", "Mn4": "6 Mn at 2.40 to 2.52 Å, 4 Nb (2 at 2.80, 1 at 2.84 and 1 at 2.85 Å) and 2 Si at 2.86 Å [icosahedron]", "Si": "12 Mn (3 at 2.79, 6 at 2.86 and 3 at 2.88 Å) and 4 Nb (1 at 2.79 and 3 at 3.02 Å)"}, "lowest_mixture_of_other_formulas": [{"formula": "Mn", "share_of_atoms": 0.444}, {"formula": "NbMn2", "space_group": "Ama2", "share_of_atoms": 0.333, "formation_energy_eV_per_atom": -0.037}, {"formula": "Nb5Si3", "space_group": "I4/mcm", "share_of_atoms": 0.222, "formation_energy_eV_per_atom": -0.738, "structure_is_from": "the Materials Project"}], "energy_above_that_mixture_meV_per_atom": 150}, "notes_on_the_results": {"notes": ["A non-collinear magnetic order, of which none was calculated, is likely to be lower.", "In its magnetic order, a distortion strains the crystal by up to 1.0% and shifts atoms by up to 0.09 Å, which is averaged out in the structure that is given."]}, "run_times": {"relaxation_and_ground_state": ["The learned potential PET-OMat, first guess at the structure, which DFT may not use (12 atoms): 10 s on 4 vCPUs (Intel Xeon).", "r²SCAN single point, 3 runs (12 atoms, spin-polarised): from 42 s to 3.3 min (both of those: 240 k-points, light settings) on 4 vCPUs (AMD EPYC), summing to 6.8 min.", "r²SCAN single point (12 atoms, 288 k-points, spin-polarised, light settings): 2.1 min on 16 vCPUs (AMD EPYC).", "r²SCAN relaxation, 8 runs (spin-polarised): from 37 s (12 atoms, 288 k-points, 10 steps) to 98 s (12 atoms, 288 k-points, 8 steps) on 16 vCPUs (AMD EPYC), summing to 8.1 min.", "r²SCAN single point, 22 runs (12 atoms, light settings): from 10 s (240 k-points) to 40 s (240 k-points, spin-polarised) on 4 vCPUs, summing to 8.4 min.", "r²SCAN single point, 47 runs (spin-polarised): from 9 s (12 atoms, 240 k-points, light settings) to 57 s (24 atoms, 288 k-points) on 16 vCPUs, summing to 19 min.", "r²SCAN single point, with its SCF unconverged (12 atoms, 288 k-points, spin-polarised, light settings): 4.8 min on 4 vCPUs (AMD EPYC).", "r²SCAN single point with band energies (24 atoms, 288 k-points, bands at 204 k-points, spin-polarised): 2.5 min on 16 vCPUs (AMD EPYC).", "Together these used 9.9 vCPU-hours."]}}